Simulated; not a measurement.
{"formula": "BaMo2O2(P2O7)2", "space_group": "P2_1/c", "property": "refractive index and optical absorption", "method": {"name": "r²SCAN+U by independent particles, moved to HSE06's gap, without excitons, local fields, phonons or spin–orbit coupling", "program": "dft", "known_error": "We have no test on magnets, and in our tests on 54 other crystals with direct gaps over 1.2 eV, it missed the refractive index measured below the gap by 3% on average."}, "notes": ["Those differ slightly, which adds to the error of any difference between the runs, and can by itself fail a check.", "In a magnet one shift for all transitions is crude, and those within an ion's own shell, which colour many such crystals, are missing.", "The onsets share the error of HSE06's gap. In our one test on a magnet of a 4d or 5d metal HSE06's gap was about 2 eV wider than the measured one, and in 44 magnetic insulators of 3d metals it missed by 0.7 eV on average.", "Coordinates of k are in the reciprocal axes of the conventional cell.", "The remaining notes are on the crystal's structure and ground state.", "A real form can lie above another if it is made at high pressure or temperature. DFT can also misrank two forms, as r²SCAN puts rutile above anatase, and hcp Co above bcc.", "The gap in r²SCAN+U may be too narrow, but a U on Mo or W can also open a gap in a crystal that is really a metal.", "r²SCAN+U can choose the wrong magnetic order, or give one to a crystal that really has none.", "A U can give moments to a compound with one d electron that really has none, as it does the metal SrVO₃, and VO₂, whose ions really pair."], "caution": "Some of these results are doubtful; see the notes after them.", "values": {"refractive_index_at_long_wavelengths": 1.81, "electronic_permittivity": 3.26, "refractive_index_at_589_nm": 1.84, "refractive_index_at_589_nm_by_polarisation": {"at 9° from a": 1.8, "along b": 1.8, "nearly perpendicular to the ab plane": 1.92}, "birefringence_at_long_wavelengths": 0.106, "birefringence_at_589_nm": 0.116, "abbe_number": 30, "onset_of_direct_absorption_at_1_per_μm_eV": 3.44, "onset_above_band_gap_eV": 0.13, "onset_of_direct_absorption_at_10_per_μm_eV": 4.64, "direct_absorption_at_589_nm_per_μm": 0, "efficiency_of_an_ideal_solar_cell_0.5_μm_thick_by_direct_absorption_percent": 0.8}, "structure": {"cell": {"a": 6.482, "b": 12.419, "c": 9.184, "beta": 123.85}, "sites": [["Ba", "2a", 0, 0, 0], ["Mo", "4e", 0.4601, 0.1895, 0.6601], ["P", "4e", 0.1238, 0.6931, 0.9338], ["P", "4e", 0.3447, 0.5556, 0.2499], ["O", "4e", 0.1547, 0.211, 0.6627], ["O", "4e", 0.1802, 0.5297, 0.3086], ["O", "4e", 0.1824, 0.5863, 0.0459], ["O", "4e", 0.1884, 0.6719, 0.8001], ["O", "4e", 0.2753, 0.7165, 0.5594], ["O", "4e", 0.326, 0.1542, 0.4516], ["O", "4e", 0.4664, 0.1474, 0.1517], ["O", "4e", 0.4938, 0.5387, 0.7419]], "relaxed_in": "r²SCAN+U (U = 2.7 eV on Mo)", "starting_structure": "a measured one from the Crystallography Open Database"}, "ground_state": {"method": "r²SCAN+U", "program": "dft", "energy_above_hull_meV_per_atom": 6, "magnetic_order": "antiferromagnetic", "kind_of_order_is_decided_in_this_method": false}, "notes_on_the_results": {"notes": ["Every transition is moved up by 0.49 eV, which makes the least direct gap 3.40 eV, as in HSE06. The band gap in HSE06 is 3.30 eV, and without phonons nothing is absorbed between the two.", "The transition across r²SCAN+U's least direct gap, at a point near k = (0.26, 0.5, −0.7), is weak: its Kane energy 2|p|²/m is 0.03 eV, as a mean over polarisations. That is summed over the 2 transitions within about 0.03 eV of the lowest. The first transition at that point whose mean Kane energy is 1 eV or more lies 2.43 eV higher.", "Some polarisation reaches 1 per μm at 3.42 eV, and each has done so by 3.94 eV. But they don't all reach it at once until 4.47 eV.", "Up to 10 eV, the mean ε₂, smoothed, has peaks of 2.1 at 5.9 eV, 1.9 at 6.5 eV, 2.1 at 7.5 eV and 2.5 at 9.3 eV.", "HSE06 can hold up moments and open a false gap in a compound of a 4d or 5d metal that is really a metal, as many ruthenates and molybdates are.", "The remaining notes are on the crystal's structure and ground state.", "The crystal lies 6 meV per atom above another structure of this formula, one from the Materials Project in space group P2_1/c too but with its atoms arranged differently.", "The magnetic order is undecided, since the lowest states are too close to rank with confidence.", "The gap depends on the order: in r²SCAN+U and on the same k-points, another state, with a net moment of 1.0 μB per formula unit, has a gap that is 0.06 eV narrower."]}, "run_times": {"this_property": ["HSE06 single point with band energies (46 atoms, 12 k-points, bands at 7 k-points, spin-polarised): 2.9 min on 32 vCPUs (AMD EPYC).", "PBEsol+U single point, 2 runs (46 atoms, 6 k-points, spin-polarised): 33 to 45 s each on 4 vCPUs (AMD EPYC).", "PBEsol+U search for the lowest filling of the orbitals (46 atoms, 6 k-points, spin-polarised, light settings): 88 s on 4 vCPUs (AMD EPYC).", "HSE06 single point with band energies (46 atoms, 12 k-points, bands at 7 k-points, spin-polarised): 12 min on 32 vCPUs (AMD EPYC).", "r²SCAN+U single point with independent-particle optics, 2 runs (46 atoms, 60 k-points, spin-polarised): 3.6 min (1 k-point for the optics, 101 empty bands) and 60 min (163 empty bands) on 16 vCPUs (AMD EPYC).", "Together these used 25 vCPU-hours."]}}